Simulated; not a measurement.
{"formula": "Rb2PbO3", "space_group": "Cmc2_1", "property": "lattice thermal conductivity", "of": {"temperature_K": 300}, "method": {"name": "the phonons' Boltzmann equation with three-phonon, four-phonon and isotope scattering, and wave-like tunnelling between branches, on forces from r²SCAN", "program": "The DFT code, phono3py 4.13 and FourPhonon 1.3, with our own scripts for the force constants", "known_error": "In our test of r²SCAN near 300 K on 7 crystals with such strongly damped phonons, it was typically a factor of 1.4 from the measured value, and mostly too low."}, "notes": ["The conductivity is a mean over directions, for the perfect lattice as it is at 0 K, whether or not that survives to this temperature.", "The force constants were fitted to the forces in 118 randomly displaced supercells, with Born charges found by perturbation theory with r²SCAN.", "The strongest bonds set the cubic forces' share, which says little of a loosely held atom.", "The carriers' medians are weighted by the heat that each mode carries, and that of the free path needn't be the product of the other two. These medians follow whichever modes still carry the heat, so more scattering can raise them.", "Branches are counted from the lowest at each wavevector.", "The phonons' mesh has 810 wavevectors, and a listed mode's share of the heat is that of all its equivalent wavevectors together. The modes nearest Γ also stand for the longer waves that the mesh misses, so their shares, and those of the lowest frequencies, depend on the mesh. The four-phonon rates are sampled at random, so the lifetime and share of a mode that is scattered mostly that way can be far off.", "Tunnelling between branches is in the conductivity, and is left out of the shares of the heat and of the medians.", "An element's sites are numbered in the order in which the structure lists them.", "Wavevectors q are in the reciprocal axes of the conventional cell.", "The vibrations are calculated without spin–orbit coupling, which can shift them with such heavy atoms.", "The remaining notes are on the crystal's structure and ground state.", "The gap in r²SCAN is typically 20 to 30% too narrow, by our tests."], "caution": "Some of these results are doubtful; see the notes after them.", "values": {"conductivity_W_per_m_K": 1.2, "conductivity_by_axis_W_per_m_K": {"a": 0.91, "b": 0.88, "c": 1.7}, "isotopically_pure_conductivity_W_per_m_K": 1.2, "conductivity_in_100_nm_grains_W_per_m_K": 1.0, "conductivity_by_axis_within_one_100_nm_grain_W_per_m_K": {"a": 0.76, "b": 0.76, "c": 1.5}, "frequency_below_which_heat_is_carried_in_100_nm_grains_cm-1": {"50%": 46, "90%": 382}, "percent_of_heat_by_the_lowest_three_branches_in_100_nm_grains": 54, "lattice_thermal_diffusivity_mm2_per_s": 0.64, "isochoric_heat_capacity_MJ_per_m3_K": 1.8, "heat_carriers": {"median_free_path_nm": 5.5, "median_speed_km_per_s": 1.9, "median_lifetime_ps": 3.3, "percent_of_heat_capacity_that_carries_half_the_heat": 1.8}, "frequency_below_which_heat_is_carried_cm-1": {"50%": 39, "90%": 379}, "percent_of_heat_by_frequency_cm-1": {"0 to 50": 59, "50 to 100": 14, "100 to 150": 4, "150 to 200": 2, "200 to 250": 2, "250 to 300": 1, "300 to 350": 4, "350 to 400": 6, "400 to 450": 4, "over 450": 3}, "percent_of_heat_by_branch": {"1": 15, "2": 24, "3": 21, "4": 3, "5": 1, "6": 1, "7 to 36": 35}, "modes_that_carry_the_most_heat": [{"branch": 3, "at": "q = (1/5, 1/9, 0)", "equivalent_wavevectors": 4, "frequency_cm-1": 26, "speed_km_per_s": 3.2, "lifetime_ps": 17, "percent_of_heat": 2.5}, {"branch": 3, "at": "q = (0, 1/9, 1/9)", "equivalent_wavevectors": 4, "frequency_cm-1": 30, "speed_km_per_s": 3.8, "lifetime_ps": 12, "percent_of_heat": 2.5}, {"branch": 2, "at": "q = (1/5, 1/9, 1/9)", "equivalent_wavevectors": 8, "frequency_cm-1": 23, "speed_km_per_s": 2.3, "lifetime_ps": 18, "percent_of_heat": 2.4}, {"branch": 3, "at": "q = (0, 0, 1/9)", "equivalent_wavevectors": 2, "frequency_cm-1": 26, "speed_km_per_s": 3.9, "lifetime_ps": 16, "percent_of_heat": 2.3}, {"branch": 3, "at": "q = (1/5, 1/9, 1/9)", "equivalent_wavevectors": 8, "frequency_cm-1": 33, "speed_km_per_s": 3.3, "lifetime_ps": 7.2, "percent_of_heat": 2.0}, {"branch": 3, "at": "q = (1/5, 0, 0)", "equivalent_wavevectors": 2, "frequency_cm-1": 21, "speed_km_per_s": 3.4, "lifetime_ps": 19, "percent_of_heat": 2.0}, {"branch": 2, "at": "q = (1/5, 0, 1/9)", "equivalent_wavevectors": 4, "frequency_cm-1": 21, "speed_km_per_s": 2.6, "lifetime_ps": 18, "percent_of_heat": 1.9}, {"branch": 2, "at": "q = (1/5, 0, 0)", "equivalent_wavevectors": 2, "frequency_cm-1": 10, "speed_km_per_s": 1.6, "lifetime_ps": 76, "percent_of_heat": 1.7}], "heat_capacity_weighted_anharmonic_linewidth_percent_of_frequency": 7.0, "cubic_forces_at_classical_thermal_displacements_percent_of_harmonic": 21, "four_phonon_percent_of_heat_carrying_phonons_scattering": 16, "tunnelling_percent_of_conductivity": 20}, "structure": {"cell": {"a": 10.932, "b": 7.411, "c": 6.048}, "sites": [["Rb", "8b", 0.1621, 0.1428, 0], ["Pb", "4a", 0, 0.4068, 0.4739], ["O", "4a", 0, 0.139, 0.4011], ["O", "8b", 0.1295, 0.5216, 0.2341]], "relaxed_in": "r²SCAN", "starting_structure": "a measured one from the Crystallography Open Database"}, "ground_state": {"method": "r²SCAN", "program": "dft", "energy_above_hull_meV_per_atom": 0, "magnetic_order": "none"}, "notes_on_the_results": {"notes": ["The conductivity would be 18% higher without four-phonon scattering, and 1% lower in the relaxation-time approximation.", "Our own correction for the longest sound waves, which phono3py's mesh samples poorly, gives 9% of the conductivity.", "The grains' walls are taken to scatter every phonon. The conductivity in grains includes 0.23 W/(m K) of tunnelling, which was calculated again with the walls' scattering added to the modes' widths. The values by axis within one grain include tunnelling.", "Tunnelling isn't calculated again for the mean values without four-phonon scattering and with one isotope of each element, but is held at 0.23 W/(m K).", "By the fitted force constants, the lowest optical mode at Γ is 64 cm⁻¹, moving the atoms mostly along c, with 98% of its kinetic energy on Rb; and the lowest mode of the waves that double the cell, at the zone-boundary point q = (1, 0, 0), is 30 cm⁻¹, with 75% of its kinetic energy on Rb and 17% on O (17% on O2). Under 40 cm⁻¹ the fit can be off by tens of cm⁻¹, and can hide a weak instability. A mode can be low because its atoms are heavy, so these shares needn't show which atom is held most loosely.", "At 300 K its phonons are strongly damped. Heat then also shifts their frequencies, which is left out, and can change the value by a third or more.", "A separate calculation of its harmonic spectrum, by frozen waves, found no imaginary mode at its own wavevectors."]}, "run_times": {"this_property": ["Drawing of randomly displaced supercells: 2 s on 4 vCPUs (Intel Xeon).", "r²SCAN single point, 122 runs: from 9 s (36 atoms, 2×2×2 k-mesh) to 5.3 min (60 atoms, 16 k-points) on 4 vCPUs, summing to 67 min.", "r²SCAN DFPT permittivity and Born charges with their ground state (12 atoms, 72 k-points, further k-points of its own for the field's response): 43 s on 4 vCPUs (Intel Xeon 6975P-C).", "phono3py and FourPhonon, phonon Boltzmann transport with three-phonon scattering and randomly sampled four-phonon processes, after a fit of force constants to given forces (12 atoms, 810 three-phonon q-points): 8.1 min on 16 vCPUs (AMD EPYC).", "Together these used 6.7 vCPU-hours."]}}